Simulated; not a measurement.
{"formula": "ScCu2P2", "space_group": "P-3m1", "property": "Bader charges", "method": {"name": "r²SCAN, with Bader's analysis of the density", "program": "our DFT code", "known_error": "In our tests on over 100 crystals, our DFT code's and VASP's mean charges of an element differed by 0.01 e in the median, and by about 0.3 e at most, in perchlorates, where our DFT code's match a calculation with all the electrons."}, "notes": ["A Bader charge is not an oxidation state: in a salt it's usually smaller, and in an alloy it also counts how the atoms share the space.", "Our own script averages the atoms' charges, and gives any maximum of the density on a bond between two like atoms of a non-metal or metalloid to those atoms.", "Electrons between the atoms, as in an electride, count as an atom's unless the density has a maximum there."], "structure": {"cell": {"a": 3.805, "c": 6.143}, "sites": [["Sc", "1a", 0, 0, 0], ["Cu", "2d", "1/3", "2/3", 0.3627], ["P", "2d", "1/3", "2/3", 0.7484]], "relaxed_in": "r²SCAN", "starting_structure": "a calculated one, made by putting other elements into a structure from the Materials Project or the Crystallography Open Database and relaxing it with the learned potential PET-OMat"}, "values": {"mean_charges_e": {"Sc": 1.67, "Cu": 0.29, "P": -1.12}, "mean_basin_volumes_Å3": {"Sc": 10.5, "Cu": 12.5, "P": 20.8}}, "ground_state": {"method": "r²SCAN", "program": "our DFT code", "energy_above_hull_meV_per_atom": 0, "magnetic_order": "none"}, "run_times": {"this_property": ["Our DFT code, r²SCAN single point with Bader charges (5 atoms, 1,352 k-points): 14 s on 4 vCPUs (AMD EPYC)."]}}